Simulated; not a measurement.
{"formula": "SnO", "space_group": "P4/nmm", "property": "relaxed structure and ground state", "method": {"name": "BLYP", "program": "dft", "in_general": "The crystal is relaxed with density functional theory in a plane-wave PAW code, using BLYP, a GGA functional, with spin. DFT starts from a learned potential's guess (PET-MAD or PET-OMat) where that lies near the starting structure, and from the starting structure too where the guess goes far. A few collinear magnetic orders are tried wherever a moment survives, and the relaxation keeps the starting symmetry unless such an order lowers it. All this is at 0 K, for perfectly ordered crystals, without zero-point energy, spin–orbit coupling, a Hubbard U or long-range dispersion forces."}, "caution": "Some of these results are doubtful; see the notes after them.", "values": {"volume_Å3_per_atom": 46.82, "density_g_per_cm3": 2.39, "formation_energy_eV_per_atom": -1.298, "band_gap_eV": 2.86, "least_direct_gap_eV": 2.87, "magnetic_order": "none"}, "structure": {"origin_choice": 2, "cell": {"a": 3.917, "c": 12.203}, "sites": [["Sn", "2c", 0.25, 0.25, 0.0962], ["O", "2a", 0.75, 0.25, 0]], "relaxed_in": "BLYP", "starting_structure": "a measured one from the Crystallography Open Database", "before_relaxation": {"space_group": "P4/nmm", "origin_choice": 2, "cell": {"a": 3.799, "c": 4.841}, "sites": [["Sn", "2c", 0.25, 0.25, 0.2369], ["O", "2a", 0.75, 0.25, 0]]}}, "measured": ["The calculation began from the structure of COD 1100021 (Izumi, Journal of Solid State Chemistry, 1981, doi:10.1016/0022-4596(81)90068-2)."], "notes_on_the_results": {"notes": ["Relaxed SnO: space group P4/nmm, 4 atoms in the primitive cell, 46.82 Å³ per atom, 2.39 g/cm³", "Neighbours: Sn has 4 O at 2.28 Å [SnO₄, all to one side, with angles of 75 and 118°]. O has 4 Sn at 2.28 Å. The shortest Sn–Sn distance is 3.63 Å.", "The strongest bonds, judged by their lengths, form layers.", "DFT ends in this structure from a learned potential's guess, which lay near the starting structure.", "Formation energy: −1.298 eV per atom, from grey Sn (space group Fd-3m) and O₂ molecules.", "Magnetism: no moments survive from a start with parallel spins.", "Band gap (BLYP): 2.86 eV, indirect, from a point near k = (0.12, 0.13, 0) to Γ. At their nearest, the two edges' k-points lie 0.28 Å⁻¹ apart. The least direct gap is 2.87 eV, at Γ. Here k is in the reciprocal axes of the conventional cell."], "on_the_method": {"caveats": ["Its layers, chains or molecules are all but unbound in this functional, so its volume probably depends on where the relaxation stopped."]}}, "run_times": {"this_calculation": ["BLYP single point (4 atoms, 108 k-points, spin-polarised): 4 s on 4 vCPUs (AMD EPYC).", "BLYP relaxation, unconverged (4 atoms, 256 k-points, 30 steps): 28 s on 4 vCPUs (AMD EPYC).", "BLYP relaxation, 2 runs (4 atoms, cell with vacuum): 4 s (128 k-points, 2 steps) and 26 s (256 k-points, 19 steps) on 4 vCPUs (AMD EPYC).", "BLYP single point with band energies, 2 runs (4 atoms, 50 k-points): 3 s (bands at 10 k-points) and 4 s (bands at 45 k-points) on 4 vCPUs (AMD EPYC).", "Together these used 4.6 vCPU-minutes."]}}